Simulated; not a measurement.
{"formula": "Zn2Si2SbAs3", "space_group": "C2", "property": "lattice thermal conductivity", "of": {"temperature_K": 600}, "method": {"name": "the phonons' Boltzmann equation with three-phonon, four-phonon and isotope scattering, and wave-like tunnelling between branches, on forces from r²SCAN", "program": "The DFT code, phono3py 4.13 and FourPhonon 1.3, with our own scripts for the force constants", "known_error": "In our test of r²SCAN near 300 K on 44 crystals that are bonded in three dimensions, it lay typically 13% above single crystals' measured values and 50% above polycrystals', and one in ten was off by a factor of 2."}, "notes": ["Sb and As are ordered here on sites with like surroundings, over which a real sample may mix them at random. The conductivity is the ordered model's. Scattering by disorder is left out, so the disordered alloy's may be several times lower, above all where it mixes unlike masses.", "The conductivity is a mean over directions, for the perfect lattice as it is at 0 K, whether or not that survives to this temperature.", "The force constants were fitted to the forces in 178 randomly displaced supercells, with Born charges found by perturbation theory with r²SCAN.", "The strongest bonds set the cubic forces' share, which says little of a loosely held atom.", "The carriers' medians are weighted by the heat that each mode carries, and that of the free path needn't be the product of the other two. These medians follow whichever modes still carry the heat, so more scattering can raise them.", "Branches are counted from the lowest at each wavevector.", "The phonons' mesh has 1,210 wavevectors, and a listed mode's share of the heat is that of all its equivalent wavevectors together. The modes nearest Γ also stand for the longer waves that the mesh misses, so their shares, and those of the lowest frequencies, depend on the mesh. The four-phonon rates are sampled at random, so the lifetime and share of a mode that is scattered mostly that way can be far off.", "Tunnelling between branches is in the conductivity, and is left out of the shares of the heat and of the medians.", "The grains' walls are taken to scatter every phonon. The values by axis within one grain have the bulk crystal's tunnelling.", "An element's sites are numbered in the order in which the structure lists them.", "Wavevectors q are in the reciprocal axes of the conventional cell.", "The values leave out spin–orbit coupling."], "caution": "The crystal's structure or ground state is in some doubt; see the notes after the results.", "structure": {"cell": {"a": 12.498, "b": 5.71, "c": 5.738, "beta": 116.67}, "sites": [["Zn", "4c", 0.1306, 0, 0.8673], ["Si", "4c", 0.1291, 0.5255, 0.3906], ["Sb", "2a", 0, 0.2702, 0], ["As", "2b", 0, 0.755, 0.5], ["As", "4c", 0.2499, 0.2658, 0.7359]], "relaxed_in": "r²SCAN", "starting_structure": "a calculated one, made by putting other elements into a structure from the Materials Project or the Crystallography Open Database and relaxing it with the learned potential PET-OMat"}, "values": {"conductivity_W_per_m_K": 7.4, "conductivity_by_axis_W_per_m_K": {"a": 7.4, "b": 7.1, "c": 7.8}, "isotopically_pure_conductivity_W_per_m_K": 7.5, "conductivity_in_100_nm_grains_W_per_m_K": 3.8, "conductivity_by_axis_within_one_100_nm_grain_W_per_m_K": {"a": 3.5, "b": 3.9, "c": 4.0}, "frequency_below_which_heat_is_carried_in_100_nm_grains_cm-1": {"50%": 60, "90%": 139}, "percent_of_heat_by_the_lowest_three_branches_in_100_nm_grains": 66, "lattice_thermal_diffusivity_mm2_per_s": 4.2, "isochoric_heat_capacity_MJ_per_m3_K": 1.77, "heat_carriers": {"median_free_path_nm": 99, "median_speed_km_per_s": 2.7, "median_lifetime_ps": 36, "percent_of_heat_capacity_that_carries_half_the_heat": 0.73}, "frequency_below_which_heat_is_carried_cm-1": {"50%": 45, "90%": 100}, "percent_of_heat_by_frequency_cm-1": {"0 to 20": 10, "20 to 40": 31, "40 to 60": 29, "60 to 80": 14, "80 to 100": 6, "100 to 120": 3, "120 to 140": 2, "over 140": 5}, "percent_of_heat_by_branch": {"1": 32, "2": 27, "3": 23, "4": 2, "5": 4, "6": 2, "7 to 24": 10}, "modes_that_carry_the_most_heat": [{"branch": 3, "at": "q = (1/5, 0, 0)", "equivalent_wavevectors": 2, "frequency_cm-1": 28, "speed_km_per_s": 4.6, "lifetime_ps": 130, "percent_of_heat": 2.7}, {"branch": 3, "at": "q = (0, 1/11, 0)", "equivalent_wavevectors": 2, "frequency_cm-1": 26, "speed_km_per_s": 4.8, "lifetime_ps": 120, "percent_of_heat": 2.5}, {"branch": 3, "at": "q = (1/5, 1/11, 0)", "equivalent_wavevectors": 4, "frequency_cm-1": 41, "speed_km_per_s": 4.9, "lifetime_ps": 56, "percent_of_heat": 2.2}, {"branch": 3, "at": "q = (1/5, 0, −1/11)", "equivalent_wavevectors": 2, "frequency_cm-1": 32, "speed_km_per_s": 5.0, "lifetime_ps": 82, "percent_of_heat": 2.0}, {"branch": 1, "at": "q = (0, 0, 1/11)", "equivalent_wavevectors": 2, "frequency_cm-1": 16, "speed_km_per_s": 3.2, "lifetime_ps": 200, "percent_of_heat": 1.9}, {"branch": 3, "at": "q = (0, 1/11, 1/11)", "equivalent_wavevectors": 4, "frequency_cm-1": 42, "speed_km_per_s": 5.2, "lifetime_ps": 41, "percent_of_heat": 1.8}, {"branch": 3, "at": "q = (0, 0, 1/11)", "equivalent_wavevectors": 2, "frequency_cm-1": 30, "speed_km_per_s": 5.1, "lifetime_ps": 74, "percent_of_heat": 1.8}, {"branch": 1, "at": "q = (1/5, 0, −1/11)", "equivalent_wavevectors": 2, "frequency_cm-1": 16, "speed_km_per_s": 2.9, "lifetime_ps": 190, "percent_of_heat": 1.6}], "heat_capacity_weighted_anharmonic_linewidth_percent_of_frequency": 1.4, "cubic_forces_at_classical_thermal_displacements_percent_of_harmonic": 24, "four_phonon_percent_of_heat_carrying_phonons_scattering": 17, "tunnelling_percent_of_conductivity": 2}, "ground_state": {"method": "r²SCAN", "program": "dft", "energy_above_hull_meV_per_atom": 32, "magnetic_order": "none"}, "notes_on_the_results": {"notes": ["The conductivity would be 23% higher without four-phonon scattering, and 1% lower in the relaxation-time approximation.", "Our own correction for the longest sound waves, which phono3py's mesh samples poorly, gives 14% of the conductivity.", "Tunnelling isn't calculated again for the mean values without four-phonon scattering, with one isotope of each element and in grains, but is held at 0.12 W/(m K).", "By the fitted force constants, the lowest optical mode at Γ is 74 cm⁻¹, with 47% of its kinetic energy on Zn, 32% on As (25% on As2) and 18% on Sb; and the lowest mode of the waves that double the cell, at q = (1/2, 1/2, 1/2), is 59 cm⁻¹, with 43% of its kinetic energy on Sb, 36% on Zn and 17% on As (10% on As1).", "A separate calculation of its harmonic spectrum, by frozen waves, found no imaginary mode at its own wavevectors.", "The remaining notes are on the crystal's structure and ground state.", "Without spin–orbit coupling, a narrow gap in r²SCAN of a compound of Sb, Te, Hg or Tl can be too wide as well as too narrow."]}, "run_times": {"this_property": ["Drawing of randomly displaced supercells: 2 s on 4 vCPUs (AMD EPYC).", "r²SCAN single point, 100 runs: from 8 s (40 atoms, 2×2×2 k-mesh) to 16 s (40 atoms, 12 k-points) on 16 vCPUs (AMD EPYC), summing to 18 min.", "r²SCAN single point, 82 runs: from 14 s (24 atoms, 9 k-points) to 27 s (24 atoms, 18 k-points) on 4 vCPUs (AMD EPYC), summing to 26 min.", "r²SCAN DFPT permittivity and Born charges with their ground state (8 atoms, 128 k-points, 432-point k-mesh for the density and further k-points of its own for the field's response): 20 min on 4 vCPUs (Intel Xeon Platinum 8488C).", "phono3py and FourPhonon, phonon Boltzmann transport with three-phonon scattering and randomly sampled four-phonon processes, after a fit of force constants to given forces (8 atoms, 1,210 three-phonon q-points): 4.2 min on 16 vCPUs (Intel Xeon).", "Together these used 9.1 vCPU-hours."]}}